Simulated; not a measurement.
{"formula": "MgSe", "space_group": "Fm-3m", "property": "point defect", "of": {"defect": "Al on Mg's site"}, "method": {"name": "HSE06 supercell at one k-point, with the atoms held where r²SCAN left them after a search in PBEsol, and corrected for its size", "program": "VASP 6.6.1, with our DFT code for the band gap and the permittivities, and pydefect 0.10.1 for the correction", "known_error": "Twenty donors' levels were 0.13 eV from measured ones on average, but the eight deeper than 0.1 eV were 0.3 off and the worst 1.2."}, "notes": ["Charges from +1 to −1 were calculated, in a supercell of 54 atoms whose images lie 11.6 Å apart. There, at one mean-value k-point, away from Γ, VASP relaxed seven defect structures with PBEsol, and then, with r²SCAN, the best at each charge that the defect held. A relaxation stops, often at its first step in the second functional, once it is predicted to gain under 4 meV more in the first or 8 meV in the second, and that gain is counted. One that runs out of steps may have up to 50 meV left. The size correction (after Kumagai and Oba) uses a static permittivity of 17.2.", "Only the nearest neighbours are listed, so longer bonds may be left out.", "The remaining notes are on the crystal's structure and ground state.", "A real form can lie above another if it is made at high pressure or temperature. DFT can also misrank two forms, as r²SCAN puts rutile above anatase, and hcp Co above bcc.", "The gap in r²SCAN is typically 20 to 30% too narrow, by our tests."], "caution": "Some of these results are doubtful; see the notes after them.", "values": {"host_band_gap_eV": 2.66, "stable_charges": [1, 0, -1], "transition_levels": [{"charges": "+1/0", "above_valence_band_eV": 2.42, "below_conduction_band_eV": 0.23}, {"charges": "0/-1", "above_valence_band_eV": 2.58, "below_conduction_band_eV": 0.08}]}, "structure": {"cell": {"a": 5.473}, "sites": [["Mg", "4a", 0, 0, 0], ["Se", "4b", 0.5, 0.5, 0.5]], "relaxed_in": "r²SCAN", "starting_structure": "a measured one from the Crystallography Open Database"}, "ground_state": {"method": "r²SCAN", "program": "our DFT code", "energy_above_hull_meV_per_atom": 11, "magnetic_order": "none"}, "notes_on_the_results": {"notes": ["VASP then ran HSE06 on three of the defect's structures and on the perfect cell, with the atoms held. Those are the states that were stable in r²SCAN or might become so, and the hybrid hasn't tested any other charge. The valence-band top is the perfect cell's highest level, moved by r²SCAN's step from its k-point to the true top, and the gap of 2.7 eV is HSE06's by our DFT code.", "As the Fermi level rises through the gap, the defect's charge goes from +1 to 0, then −1. (+1/0) lies 2.42 eV above the valence-band top and 0.23 eV below the conduction-band bottom. (0/−1) lies 2.58 eV above the valence-band top and 0.08 eV below the conduction-band bottom.", "Counting from the valence-band top, the study from r²SCAN's energies, in the same gap, has (+1/0) at 2.47 eV.", "At a charge of +1, it has 6 Se at 2.61 Å, where Mg had 6 Se at 2.74 Å. At a charge of 0, with one unpaired electron and 48% of the atoms' spin on one Al, it has 6 Se at 2.72 Å, where Mg had 6 Se at 2.74 Å. At a charge of −1, it has 6 Se at 2.82 Å, where Mg had 6 Se at 2.74 Å.", "The charge 0 is stable by only 0.08 eV, which is within this method's error, so it may not be stable at all. The level (0/−1) lies so near the conduction-band bottom that the charge −1 may not be stable. HSE06 often makes so wide a gap too narrow, by a few tenths of an eV or, in the widest, by over 2 eV, so levels may lie further from one edge or both than is given, and one just inside the true gap may be missed.", "The remaining notes are on the crystal's structure and ground state.", "The crystal lies 11 meV per atom above another structure of this formula, one from the Materials Project in space group P6_3mc."]}, "run_times": {"this_property": ["Our DFT code, r²SCAN single point (2 atoms, 6×6×6 k-mesh): 4 s on 4 vCPUs (AMD EPYC).", "Our DFT code, HSE06 single point with band energies (2 atoms, 6×6×6 k-mesh, bands at 1 k-point): 6 s on 16 vCPUs (AMD EPYC).", "Our DFT code, r²SCAN single point with band energies (2 atoms, 432 k-points, bands at 4 k-points): 6 s on 4 vCPUs (AMD EPYC).", "Our DFT code, r²SCAN DFPT Γ-point phonons, permittivity and Born charges with their ground state (2 atoms, 6×6×6 k-mesh, further k-points of its own for the field's response): 9 s on 4 vCPUs (Intel Xeon).", "pydefect, finite-size charge corrections, 9 runs: 2 to 4 s each on 4 vCPUs (AMD EPYC), summing to 27 s.", "Its runs, timed or not, include those on the perfect crystal, and the semilocal search for the defect's structures."]}}